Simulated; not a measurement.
{"formula": "Zr2CoNi", "space_group": "P-1", "property": "orbital make-up of the electronic states", "method": {"name": "r²SCAN, with Löwdin's projections of the states", "program": "our DFT code", "known_error": "In our tests on 61 crystals, our DFT code and VASP agreed within 0.05 eV on a centre and 1 point on a share nine times in ten, but another choice of orbitals often changes a share by 10 to 60% of itself, and typically moves a centre by 0.1 eV, or by 0.3 for an early metal's d and 0.7 for a metal's p."}, "notes": ["Our DFT code projects the states on free atoms' orbitals, made orthogonal by Löwdin's method, and our own script averages over energy, so counts and shares are approximate.", "A shell's centre is the mean energy of the middle 80% of its filled states, over all its element's atoms, and its marks are the means around their 10% and 90% points. Its count includes its share of the bonds, so a formally empty shell has one too.", "Energies are from the Fermi level, and states are counted down to −12 eV, or −17 for Zr 4d. A shell may have gaps between its marks, so its centre is a mean and needn't be a level. Weight in a distant band can pull a mark far out, and the centre too.", "Densities of states are of both spins, and are converged to about 5%, except beside narrow peaks and in dips. Those at the Fermi level are averaged over about 0.1 eV, so beside a steep edge they take in its tail.", "The rest of the states lies in shells that aren't named, such as most elements' outer s, or in no orbital, as between the atoms. Most metals' empty p shells aren't projected on, so their neighbours' counts and shares take in part of that weight.", "The remaining notes are on the crystal's structure and ground state.", "r²SCAN puts the magnetic metals Cr, Fe and Co too low in energy beside many of their compounds, so one that has been made can seem unstable, most of all where that element is among its competing phases."], "caution": "The crystal's structure or ground state is in some doubt; see the notes after the results.", "structure": {"cell": {"a": 4.992, "b": 5.148, "c": 5.294, "alpha": 79.19, "beta": 75.91, "gamma": 84.65}, "sites": [["Zr", "2i", 0.1704, 0.2261, 0.0312], ["Zr", "2i", 0.2641, 0.6696, 0.3898], ["Co", "2i", 0.3666, 0.7139, 0.8666], ["Ni", "2i", 0.2556, 0.1196, 0.544]], "relaxed_in": "r²SCAN", "starting_structure": "a calculated one from the Alexandria database"}, "values": {"filled_shells": {"Zr 4d": {"electrons_per_atom": 3.2, "centre_eV": -2.24, "lower_mark_eV": -4.0, "upper_mark_eV": -0.4}, "Co 3d": {"electrons_per_atom": 7.9, "centre_eV": -1.94, "lower_mark_eV": -3.2, "upper_mark_eV": -0.8}, "Ni 3d": {"electrons_per_atom": 8.8, "centre_eV": -2.29, "lower_mark_eV": -3.4, "upper_mark_eV": -1.2}}, "states_at_the_fermi_level_per_eV_per_atom": 0.7, "mean_states_per_eV_per_atom_in_ranges_from_the_fermi_level": {"−1.5 to 0 eV": 1.14, "−0.3 to 0 eV": 0.7, "0 to 0.3 eV": 0.79, "0 to 1.5 eV": 0.99}, "shares_at_the_fermi_level_percent": {"Zr 4d": 53, "Co 3d": 19, "Ni 3d": 13, "the rest": 15}, "states_at_the_fermi_level_per_eV_per_atom_of_its_element": {"Zr 4d": 0.74, "Co 3d": 0.54, "Ni 3d": 0.36}}, "ground_state": {"method": "r²SCAN", "program": "our DFT code", "energy_above_hull_meV_per_atom": 103, "magnetic_order": "antiferromagnetic", "kind_of_order_is_decided_in_this_method": false}, "notes_on_the_results": {"notes": ["Within 1.5 eV of the Fermi level the density of states, per eV and atom and averaged over about 0.1 eV, is highest (1.99) at the lower end of that range. Within 1.5 eV of the Fermi level it is lowest (0.65) at −0.10 eV.", "The remaining notes are on the crystal's structure and ground state.", "Another structure of this formula, one from the Materials Project in space group Amm2, lies 56 meV per atom below the crystal.", "The magnetic order is undecided, since the lowest states are too close to rank with confidence. DFT often gives a metal weak moments that the real one lacks, so this one's may not be real."]}, "run_times": {"this_property": ["Our DFT code, r²SCAN single point with density of states (16 atoms, 210 k-points, 1,440-point k-mesh for the density of states, spin-polarised): 2.7 min on 16 vCPUs (AMD EPYC)."]}}